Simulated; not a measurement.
{"material": "amorphous SiO₂/largely crystalline HfO₂ with an oxide layer of 50% Cs and 50% Sc", "family": "dipole layers between amorphous silica and largely crystalline hafnia", "design": {"dopant": "Cs", "codopant": "Sc", "share": 50}, "added_cations_1e14_per_cm2": {"Cs": 3.63, "Sc": 3.63}, "method": "Learned potentials made this structure. NEP89 quenched the two films, and PET-MAD relaxed them, and then, with every mass set to 25 u, melted the middle of the stack at 5000 K, held it at 3200 K for 4.5 ps, cooled it to 1400 K in 9 ps and then to 100 K, and relaxed it. r²SCAN at 500 eV (PAW, Γ point, dipole correction) then relaxed it for up to 12 steps, towards 0.12 eV/Å. Atoms tagged 0 stayed where the potentials put them, and those tagged 2 moved as one body. The undoped stacks' and crystalline oxides' values were calculated beforehand in the DFT code, with the same PAW files. A threshold shift is the vacuum step of a blank, which is the same stack with a layer of HfO₂, less this stack's.", "check_against_measurements": "This method missed its check: for six elements, differences between mean shifts were 0.32 V off, where 0.25 was allowed and predicting no change gives 0.44. That supports a large change's direction, and not its size. The other quantities are unchecked. No measured shift was compared for Cs. Measured with Sc alone, in other stacks: −0.05 V for a whole film of its oxide, with fixed charge taken out (Adachi et al., ECS Transactions 11(4), 157, 2007).", "limits": "There is no silicon channel, gate metal or fixed charge, and the layer was put at the interface by hand. The potentials have no explicit long-range electrostatics. PET-MAD's energies favour large dipoles more than r²SCAN's do, so it probably exaggerates differences between layers. The slab's free faces can set its gap. The melt's height is fixed by an assumed volume for each oxide, which the added thickness mostly repeats.", "note": "This is one small glass. Its step scatters from glass to glass by 0.6 to 1.2 V, depending on the layer, so only the mean of many is a prediction. A state's shares are as the DFT code divides it among the atoms, and another division would give other shares.", "zero_of_the_shifts": "The blank only adds HfO₂ to HfO₂, which should shift nothing, yet its vacuum step lies 0.26 ± 0.05 V from that of the stack with no layer, for an unknown cause. So the zero of these shifts is unsure by about that much, and those from the blank were mostly more negative than the measured ones.", "threshold_shift_of_all_cells_V": {"mean": -1.004, "standard_error": 0.094, "cells": 127, "mean_from_the_stack_with_no_layer": -0.738}, "r2SCAN": {"vacuum_step_hafnia_less_silica_eV": -0.364, "slab_gap_eV": 4.415, "highest_filled_state_shares": {"O": 0.95, "Si": 0.0, "Hf": 0.05, "Sc": 0.0, "Cs": 0.0}, "lowest_empty_state_shares": {"O": 0.49, "Si": 0.1, "Hf": 0.08, "Sc": 0.28, "Cs": 0.05}, "threshold_shift_V": -1.006, "largest_force_left_eV_per_angstrom": 0.082, "dopants": {"Cs": {"effective_coordination_number": 6.95, "oxygen_bond_angstrom": 3.155, "share_of_its_oxygens_on_Si": 0.5, "share_of_its_oxygens_on_Hf": 0.46}, "Sc": {"effective_coordination_number": 4.13, "oxygen_bond_angstrom": 2.011, "share_of_its_oxygens_on_Si": 0.38, "share_of_its_oxygens_on_Hf": 0.54}}, "Si_O_Si_bridges": 44, "oxygens_on_one_Si": 7, "O_O_bonds": 0}, "structure_from_the_learned_potentials": {"cell_angstrom": [10.5, 10.5, 30.0], "elements": "O O Si O O O O Si Si O O Si O O O Si O O Si Si Si O O Si O O O Si O O Si Si O O O O O Si Si O O O Si Si O O Si O O Si O O O O O O O O O Si O Si Si O O O O Si Si O O Si Hf O O O Hf Hf O O O Hf O Hf O Hf Hf O O Hf Hf O O O O Hf O O O O Hf Hf O Hf Hf O O O O O O O O O Hf Hf Hf Hf O O O O O Hf O O Hf O O O O Hf O O O Hf Hf O O O Hf O O O Sc O Sc O O O Sc Cs Cs Cs O O Sc O O Cs", "tags": "1000101110101100011011011111001100111011010100010001010111100101000010001122121211112122222221222112121221121122111212221221111111121222112212211111111111111111", "positions_angstrom": [[9.858, 3.119, 10.228], [0.514, 7.755, 8.295], [7.578, 5.099, 6.333], [5.448, 2.96, 7.687], [9.702, 8.987, 13.076], [6.96, 9.418, 6.116], [7.802, 8.398, 14.901], [9.071, 4.476, 10.704], [2.649, 0.499, 9.785], [1.35, 4.02, 5.749], [7.655, 7.553, 12.42], [0.034, 3.964, 6.733], [1.234, 1.337, 10.019], [2.859, 9.67, 13.954], [3.249, 5.728, 5.979], [6.077, 6.374, 8.587], [7.47, 6.648, 5.759], [9.711, 5.788, 9.919], [10.11, 1.507, 10.226], [3.808, 7.034, 6.743], [5.951, 4.681, 10.776], [7.458, 4.107, 10.592], [5.039, 7.69, 5.914], [9.766, 0.126, 12.972], [0.662, 6.341, 12.348], [4.651, 9.085, 9.272], [6.993, 9.289, 10.578], [4.77, 6.465, 12.847], [6.71, 7.757, 8.02], [0.316, 5.029, 7.925], [6.069, 9.605, 9.318], [2.202, 9.898, 12.526], [4.504, 6.445, 8.117], [2.979, 3.756, 7.82], [8.806, 0.67, 14.151], [0.902, 0.36, 12.938], [9.269, 4.613, 12.303], [4.164, 3.02, 8.644], [10.268, 5.396, 13.322], [9.387, 6.512, 14.162], [4.05, 3.232, 5.496], [1.809, 6.332, 10.015], [5.555, 2.891, 6.081], [8.678, 7.865, 13.637], [9.461, 0.794, 8.927], [3.743, 1.508, 9.053], [9.966, 0.881, 7.398], [3.052, 0.223, 11.356], [0.534, 10.145, 7.085], [2.902, 4.169, 6.229], [2.411, 9.718, 8.824], [6.09, 6.177, 10.144], [6.595, 4.036, 5.569], [5.449, 5.031, 12.289], [0.008, 2.388, 7.121], [6.449, 9.893, 13.069], [5.155, 7.824, 12.053], [3.196, 6.273, 12.38], [1.867, 8.516, 11.708], [0.559, 6.25, 8.936], [9.084, 4.483, 6.168], [6.529, 8.677, 12.03], [1.488, 8.949, 7.739], [4.768, 3.808, 10.002], [8.576, 0.774, 6.588], [6.12, 1.372, 5.906], [6.996, 5.216, 7.869], [7.029, 0.372, 6.842], [1.924, 6.912, 11.567], [2.605, 8.134, 6.853], [6.599, 0.377, 8.466], [6.583, 7.89, 6.396], [2.003, 2.044, 18.675], [3.465, 9.034, 20.564], [6.712, 5.484, 24.496], [1.793, 0.236, 22.69], [4.58, 3.704, 20.336], [2.904, 8.983, 22.971], [0.507, 2.03, 20.336], [9.57, 3.734, 22.491], [6.808, 1.482, 17.28], [1.909, 5.406, 19.23], [8.514, 1.98, 20.84], [9.857, 3.696, 20.323], [4.27, 1.986, 24.46], [2.029, 8.772, 18.928], [0.317, 0.232, 24.077], [4.323, 0.236, 22.496], [9.518, 1.985, 24.451], [2.907, 1.985, 22.98], [8.154, 5.483, 22.968], [9.517, 5.488, 24.447], [6.713, 8.979, 24.496], [3.159, 2.023, 20.82], [1.461, 1.984, 24.504], [5.568, 0.23, 24.081], [4.32, 3.733, 22.496], [3.331, 6.963, 18.802], [0.48, 5.446, 20.653], [7.039, 3.731, 22.689], [4.514, 7.088, 20.392], [5.567, 7.231, 24.074], [0.833, 7.121, 18.685], [5.568, 3.732, 24.081], [8.156, 1.983, 22.973], [8.43, 5.518, 20.805], [0.742, 3.842, 18.615], [1.79, 3.734, 22.69], [3.154, 5.433, 20.877], [6.16, 7.565, 19.454], [9.567, 7.232, 22.484], [7.04, 0.232, 22.686], [0.536, 8.868, 20.537], [6.014, 3.719, 18.841], [7.244, 2.052, 19.17], [0.315, 3.733, 24.079], [7.569, 8.956, 18.933], [2.904, 5.485, 22.974], [1.46, 5.486, 24.498], [9.572, 0.237, 22.489], [8.615, 7.192, 18.754], [4.318, 7.231, 22.49], [6.712, 1.98, 24.5], [4.485, 0.473, 20.434], [8.475, 3.736, 18.856], [8.742, 0.203, 18.838], [10.061, 0.218, 20.344], [5.766, 2.041, 20.659], [2.06, 1.708, 16.696], [3.26, 3.828, 18.789], [1.178, 0.133, 18.926], [0.315, 7.233, 24.071], [8.456, 8.922, 20.818], [1.787, 7.234, 22.679], [4.27, 8.981, 24.446], [8.154, 8.982, 22.966], [7.147, 5.508, 19.094], [5.673, 5.42, 20.579], [7.038, 7.233, 22.679], [1.462, 8.98, 24.496], [9.86, 7.191, 20.35], [9.519, 8.984, 24.441], [4.268, 5.486, 24.451], [6.704, 5.894, 17.133], [6.359, 7.3, 15.933], [4.954, 0.38, 15.519], [5.393, 0.157, 17.438], [0.63, 4.489, 14.256], [9.416, 0.808, 11.514], [5.058, 6.586, 14.434], [6.997, 10.366, 14.838], [9.674, 2.863, 16.116], [4.886, 3.657, 16.164], [2.012, 6.874, 15.468], [6.556, 9.025, 17.03], [3.853, 0.938, 18.58], [2.93, 0.128, 15.747], [6.126, 10.348, 19.434], [2.765, 9.218, 17.107], [2.406, 3.216, 12.308]]}, "structure_after_r2SCAN": {"cell_angstrom": [10.5, 10.5, 30.0], "elements": "O O Si O O O O Si Si O O Si O O O Si O O Si Si Si O O Si O O O Si O O Si Si O O O O O Si Si O O O Si Si O O Si O O Si O O O O O O O O O Si O Si Si O O O O Si Si O O Si Hf O O O Hf Hf O O O Hf O Hf O Hf Hf O O Hf Hf O O O O Hf O O O O Hf Hf O Hf Hf O O O O O O O O O Hf Hf Hf Hf O O O O O Hf O O Hf O O O O Hf O O O Hf Hf O O O Hf O O O Sc O Sc O O O Sc Cs Cs Cs O O Sc O O Cs", "tags": "1000101110101100011011011111001100111011010100010001010111100101000010001122121211112122222221222112121221121122111212221221111111121222112212211111111111111111", "positions_angstrom": [[9.912, 3.087, 10.144], [0.514, 7.755, 8.295], [7.578, 5.099, 6.333], [5.448, 2.96, 7.687], [9.945, 8.846, 12.925], [6.96, 9.418, 6.116], [8.01, 8.166, 14.659], [9.148, 4.43, 10.67], [2.698, 0.482, 9.774], [1.35, 4.02, 5.749], [7.962, 7.385, 12.175], [0.034, 3.964, 6.733], [1.302, 1.322, 10.019], [3.256, 9.597, 13.82], [3.249, 5.728, 5.979], [6.077, 6.374, 8.587], [7.47, 6.648, 5.759], [9.752, 5.782, 9.928], [10.19, 1.489, 10.204], [3.808, 7.034, 6.743], [6.033, 4.635, 10.745], [7.538, 4.079, 10.528], [5.039, 7.69, 5.914], [10.055, -0.02, 12.892], [0.905, 6.139, 12.224], [4.672, 9.086, 9.296], [7.142, 9.115, 10.406], [4.981, 6.394, 12.842], [6.71, 7.757, 8.02], [0.316, 5.029, 7.925], [6.113, 9.548, 9.276], [2.473, 9.774, 12.453], [4.504, 6.445, 8.117], [2.979, 3.756, 7.82], [9.23, 0.532, 14.149], [1.173, 0.197, 12.89], [9.405, 4.494, 12.259], [4.164, 3.02, 8.644], [10.507, 5.22, 13.212], [9.679, 6.378, 14.031], [4.05, 3.232, 5.496], [1.901, 6.312, 9.899], [5.555, 2.891, 6.081], [8.942, 7.678, 13.432], [9.461, 0.794, 8.927], [3.743, 1.508, 9.053], [9.966, 0.881, 7.398], [3.221, 0.163, 11.283], [0.534, 10.145, 7.085], [2.902, 4.169, 6.229], [2.411, 9.718, 8.824], [6.104, 6.142, 10.134], [6.595, 4.036, 5.569], [5.65, 4.948, 12.295], [0.008, 2.388, 7.121], [6.939, 9.828, 12.873], [5.435, 7.768, 12.115], [3.442, 6.199, 12.258], [2.081, 8.395, 11.672], [0.559, 6.25, 8.936], [9.084, 4.483, 6.168], [6.835, 8.557, 11.917], [1.488, 8.949, 7.739], [4.811, 3.786, 9.998], [8.576, 0.774, 6.588], [6.12, 1.372, 5.906], [6.996, 5.216, 7.869], [7.029, 0.372, 6.842], [2.136, 6.795, 11.47], [2.605, 8.134, 6.853], [6.599, 0.377, 8.466], [6.583, 7.89, 6.396], [2.832, 1.914, 18.485], [4.353, 8.883, 20.354], [7.647, 5.338, 24.253], [2.728, 0.09, 22.447], [5.466, 3.56, 20.084], [3.839, 8.837, 22.729], [1.385, 1.884, 20.094], [10.504, 3.588, 22.248], [7.574, 1.32, 17.044], [2.8, 5.265, 19.0], [9.406, 1.828, 20.58], [10.733, 3.569, 20.072], [5.204, 1.84, 24.217], [2.911, 8.636, 18.748], [1.252, 0.086, 23.834], [5.258, 0.09, 22.253], [10.453, 1.839, 24.208], [3.842, 1.84, 22.738], [9.089, 5.337, 22.725], [10.452, 5.342, 24.204], [7.648, 8.833, 24.253], [4.055, 1.891, 20.597], [2.396, 1.838, 24.261], [6.503, 0.084, 23.838], [5.255, 3.587, 22.254], [4.231, 6.819, 18.566], [1.38, 5.311, 20.415], [7.974, 3.585, 22.446], [5.409, 6.94, 20.162], [6.502, 7.085, 23.831], [1.717, 6.988, 18.46], [6.502, 3.586, 23.839], [9.09, 1.837, 22.731], [9.335, 5.379, 20.541], [1.6, 3.712, 18.392], [2.725, 3.588, 22.448], [4.064, 5.28, 20.628], [7.062, 7.444, 19.282], [10.502, 7.086, 22.242], [7.975, 0.086, 22.444], [1.426, 8.726, 20.316], [6.881, 3.562, 18.581], [8.103, 1.89, 18.924], [1.25, 3.588, 23.836], [8.425, 8.812, 18.671], [3.839, 5.339, 22.731], [2.394, 5.34, 24.255], [10.506, 0.091, 22.246], [9.49, 7.06, 18.473], [5.253, 7.085, 22.247], [7.647, 1.834, 24.257], [5.367, 0.332, 20.229], [9.336, 3.592, 18.605], [9.587, 0.071, 18.564], [10.912, 0.067, 20.084], [6.65, 1.899, 20.411], [2.835, 1.6, 16.492], [4.124, 3.664, 18.549], [1.993, -0.025, 18.666], [1.25, 7.087, 23.828], [9.356, 8.794, 20.544], [2.721, 7.088, 22.436], [5.205, 8.835, 24.203], [9.089, 8.836, 22.723], [8.012, 5.353, 18.841], [6.572, 5.27, 20.317], [7.973, 7.087, 22.436], [2.396, 8.834, 24.253], [10.74, 7.049, 20.09], [10.454, 8.838, 24.199], [5.203, 5.34, 24.209], [7.35, 5.812, 16.952], [6.663, 7.191, 15.886], [5.589, 0.255, 15.359], [6.133, 0.029, 17.278], [0.879, 4.299, 14.119], [9.609, 0.748, 11.514], [5.247, 6.461, 14.431], [7.475, 10.189, 14.705], [10.434, 2.453, 16.015], [5.727, 3.482, 15.902], [2.088, 6.896, 15.343], [7.241, 8.896, 16.873], [4.629, 0.743, 18.4], [3.61, -0.024, 15.604], [6.981, 10.211, 19.213], [3.619, 9.025, 16.912], [2.93, 2.989, 12.671]]}, "run_times": ["melt and quench of 2 cells with the learned potential PET-MAD, 64 runs (160 atoms): 2,066 to 4,854 s each on 4 vCPUs (AMD EPYC, Intel Xeon).", "r²SCAN relaxation, 127 runs (160 atoms): 124 to 1,353 s each on 16 vCPUs (AMD EPYC, Intel Xeon).", "HSE06 single point, 4 runs (160 atoms): 469 to 1,361 s each on 16 vCPUs (AMD EPYC, Intel Xeon)."]}